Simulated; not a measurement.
{"formula": "CaTiSiO5", "space_group": "C2/c", "property": "point defect", "of": {"defect": "Ca vacancy"}, "method": {"name": "HSE06 supercell at one k-point, with the atoms held where r²SCAN left them after a search in PBEsol, and corrected for its size", "program": "VASP 6.6.1, with our DFT code for the band gap and the permittivities, and pydefect 0.10.1 for the correction"}, "notes": ["Charges from +4 to −2 were calculated, in a supercell of 80 atoms whose images lie 9.9 Å apart. There, at one mean-value k-point, away from Γ, VASP relaxed 45 defect structures with PBEsol, and then, with r²SCAN, the best at each charge that the defect held. A relaxation stops, often at its first step in the second functional, once it is predicted to gain under 4 meV more in the first or 8 meV in the second, and that gain is counted. One that runs out of steps may have up to 50 meV left. The size correction (after Kumagai and Oba) uses a static permittivity of 13 to 191 by axis.", "At a charge of 0 or above, the vacancy's holes can bond the anions around it in many ways. So further starting structures brought those anions together, or moved one towards the empty site. The most promising new structures, if any, were also relaxed in r²SCAN, and count where it finds them clearly lower. A still lower one isn't ruled out.", "Only the nearest neighbours are listed, so longer bonds may be left out.", "In such a compound of Ti, HSE06's gap may be too wide as well as too narrow, and the levels' depths err with it.", "The remaining notes are on the crystal's structure and ground state.", "A measured crystal that otherwise matches it is reported with a distortion to a lower symmetry, which the calculated one lacks.", "In a wide-gap oxide of Ti, V, Nb, Ta, Mo or W, the gap in r²SCAN is typically 0 to 15% below the measured edge of absorption, by our tests."], "caution": "Some of these results are doubtful; see the notes after them.", "values": {"host_band_gap_eV": 4.69, "stable_charges": null, "transition_levels": [{"charges": "+3/+1", "above_valence_band_eV": null, "below_conduction_band_eV": null}, {"charges": "+1/-2", "above_valence_band_eV": 1.34, "below_conduction_band_eV": 3.35}]}, "structure": {"cell": {"a": 6.574, "b": 8.697, "c": 7.038, "beta": 113.81}, "sites": [["Ca", "4e", 0, 0.3296, 0.25], ["Ti", "4a", 0, 0, 0], ["Si", "4e", 0, 0.681, 0.25], ["O", "4e", 0, 0.0702, 0.25], ["O", "8f", 0.1013, 0.2125, 0.6169], ["O", "8f", 0.1853, 0.4352, 0.9102]], "relaxed_in": "r²SCAN", "starting_structure": "a calculated one from the Materials Project"}, "ground_state": {"method": "r²SCAN", "program": "our DFT code", "energy_above_hull_meV_per_atom": 0, "magnetic_order": "none"}, "notes_on_the_results": {"notes": ["VASP then ran HSE06 on seven of the defect's structures and on the perfect cell, with the atoms held. Those are the states that were stable in r²SCAN or might become so, and the hybrid hasn't tested any other charge. The valence-band top is the perfect cell's highest level, moved by r²SCAN's step from its k-point to the true top, and the gap of 4.7 eV is HSE06's by our DFT code.", "The study in r²SCAN has these doubts. The closed shell at a charge of +2 came out unstable beside a stable open one, from whose structure it wasn't started. So a lower form or spin of it may have been missed, and its energy and levels aren't settled. With the Fermi level at the valence-band top, Ti on Ca's site and a distant vacancy of Ti together may cost less, so there this vacancy may turn into such a pair. The hybrid ran only on its structures, so a level beside a charge of +2 isn't settled here either.", "A hybrid can put a charge's structures and spins in another order than r²SCAN does, and tends to favour bonds between anions. So any other one that r²SCAN had relaxed was to be repeated too, if by r²SCAN's differences of energy it would come within 0.2 eV of being stable in HSE06, or within 0.8 eV where it has more such bonds than r²SCAN's choice. That added one run, at a charge of 0. For the charge of 0, a state with one more such bond and no unpaired electron lies 0.30 eV below the first one that HSE06 ran, and takes its place. r²SCAN had put it about as low as its own choice.", "The level (+3/+1) isn't settled, and came out 0.64 eV above the valence-band top and 4.05 eV below the conduction-band bottom. It takes more than one electron at once (negative U), and there the charge +2 lies 0.38 eV higher. (+1/−2) lies 1.34 eV above the valence-band top and 3.35 eV below the conduction-band bottom. It takes more than one electron at once (negative U), and there the charge 0 lies 0.25 eV higher and −1 lies 0.05 eV higher.", "At a charge of −2, its 7 nearest O (at first 2.26 to 2.60 Å away) move about 0.1 Å outwards. At a charge of +1, with one unpaired electron and 74% of the atoms' spin on one O, one O atom nearby moves 1.8 Å towards the site, and then has 1 O at 1.37 Å. At a charge of +3, with one unpaired electron and 72% of the atoms' spin on one O, one O atom nearby moves 1.8 Å, and then has 2 O at 1.45 to 1.51 Å.", "At a charge of +2, HSE06 leaves a force of 1.5 eV/Å, net of any in the perfect cell, on an atom of a localised state that misses being stable by 0.38 eV, so that state might gain up to some tenths of an eV by relaxing.", "Where this defect's charge is +4, +3, +2 or +1, an atom has left its site, or a carrier lies some way off, so the defect has no clear centre. The size correction's point charge is then put at whichever of several places, among the defect's parts, makes the correction largest. One point charge describes so extended a defect only roughly, so those energies and their levels are less sure.", "Any figure here that rests on the energy at a charge of +3 may be only rough. The size correction takes the defect for one point charge, which fits at least one of its states there poorly.", "Separate calculations, on this crystal or similar ones, suggest that, at a charge of +4, the vacancy may have a lower structure than this search found, in which an atom of another element has left its own site for the empty one. So the values that this is estimated to change most aren't given, and others may be off by some tenths of an eV. The other values and notes are for the structures that were found, which may persist behind a barrier that wasn't calculated."], "on_the_method": {"known_error": "This sort of defect wasn't checked systematically, but donors' levels deeper than 0.1 eV were 0.3 eV from measured ones on average, and anion vacancies' 0.5 eV."}}, "run_times": {"this_property": ["Our DFT code, r²SCAN single point (16 atoms, 48 k-points): 8 s on 4 vCPUs (AMD EPYC).", "Our DFT code, HSE06 single point with band energies (16 atoms, 30 k-points, bands at 5 k-points): 61 s on 16 vCPUs (AMD EPYC).", "Our DFT code, r²SCAN single point with band energies (16 atoms, 120 k-points, bands at 4 k-points): 12 s on 4 vCPUs (AMD EPYC).", "Our DFT code, r²SCAN DFPT Γ-point phonons, permittivity and Born charges with their ground state (16 atoms, 48 k-points, further k-points of its own for the field's response): 27 s on 16 vCPUs (AMD EPYC).", "Our DFT code, r²SCAN DFPT Γ-point phonons with their ground state (16 atoms, 245 k-points): 56 s on 16 vCPUs (AMD EPYC).", "pydefect, finite-size charge corrections, 45 runs: 2 to 5 s each on 4 vCPUs, summing to 2.3 min.", "Its runs, timed or not, include those on the perfect crystal, and the semilocal search for the defect's structures."]}}